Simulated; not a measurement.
{"formula": "LiCrS2", "space_group": "P-3m1", "property": "lattice thermal conductivity", "of": {"temperature_K": 600}, "method": {"name": "the phonons' Boltzmann equation with three-phonon, four-phonon and isotope scattering but none by spins, and wave-like tunnelling between branches, on forces from r²SCAN", "program": "The DFT code, phono3py 4.13 and FourPhonon 1.3, with our own scripts for the force constants", "known_error": "In our test of r²SCAN near 300 K on 7 crystals with such strongly damped phonons, it was typically a factor of 1.4 from the measured value, and mostly too low. None of those was a metal or a magnet, or held hydrogen."}, "notes": ["The conductivity is a mean over directions, for the perfect lattice as it is at 0 K, whether or not that survives to this temperature.", "The force constants were fitted to the forces in 40 randomly displaced supercells, with Born charges found by perturbation theory with PBEsol+U, on the crystal as relaxed in that, with a U of 2.8 eV on Cr.", "The strongest bonds set the cubic forces' share, which says little of a loosely held atom.", "The carriers' medians are weighted by the heat that each mode carries, and that of the free path needn't be the product of the other two. These medians follow whichever modes still carry the heat, so more scattering can raise them.", "The carriers' speed along a direction is only its part that way, and the figures that name no direction are of the mean.", "Branches are counted from the lowest at each wavevector.", "The phonons' mesh has 3,971 wavevectors, and a listed mode's share of the heat is that of all its equivalent wavevectors together. The modes nearest Γ also stand for the longer waves that the mesh misses, so their shares, and those of the lowest frequencies, depend on the mesh. The four-phonon rates are sampled at random, so the lifetime and share of a mode that is scattered mostly that way can be far off.", "Tunnelling between branches is in the conductivity, and is left out of the shares of the heat and of the medians.", "The heat capacity and the diffusivity too are the vibrations' alone.", "Wavevectors q are in the reciprocal axes of the conventional cell.", "The remaining notes are on the crystal's structure and ground state.", "r²SCAN can choose the wrong magnetic order, or give one to a crystal that really has none."], "caution": "Some of these results are doubtful; see the notes after them.", "values": {"conductivity_W_per_m_K": 4.4, "conductivity_by_axis_W_per_m_K": {"a": 6.0, "b": 6.0, "c": 1.3}, "isotopically_pure_conductivity_W_per_m_K": 4.5, "conductivity_in_100_nm_grains_W_per_m_K": 3.8, "conductivity_by_axis_within_one_100_nm_grain_W_per_m_K": {"a": 5.1, "b": 5.1, "c": 1.1}, "frequency_below_which_heat_is_carried_in_100_nm_grains_cm-1": {"50%": 135, "90%": 220}, "percent_of_heat_by_the_lowest_three_branches_in_100_nm_grains": 89, "lattice_thermal_diffusivity_mm2_per_s": 1.7, "isochoric_heat_capacity_MJ_per_m3_K": 2.54, "heat_carriers": {"median_free_path_nm": 8.8, "median_speed_km_per_s": 3.6, "median_lifetime_ps": 2.6, "percent_of_heat_capacity_that_carries_half_the_heat": 2.9}, "heat_carriers_along_the_best_direction": {"median_speed_km_per_s": 3.0, "median_lifetime_ps": 2.6, "percent_of_heat_capacity_that_carries_half_the_heat": 1.8}, "heat_carriers_along_the_worst_direction": {"median_speed_km_per_s": 1.9, "median_lifetime_ps": 2.3, "percent_of_heat_capacity_that_carries_half_the_heat": 0.62}, "frequency_below_which_heat_is_carried_cm-1": {"50%": 128, "90%": 199}, "percent_of_heat_by_frequency_cm-1": {"0 to 50": 17, "50 to 100": 18, "100 to 150": 31, "150 to 200": 25, "200 to 250": 3, "250 to 300": 3, "over 300": 4}, "percent_of_heat_by_branch": {"1": 16, "2": 41, "3": 33, "4": 2, "5": 2, "6": 0, "7 to 12": 6}, "modes_that_carry_the_most_heat": [{"branch": 3, "at": "q = (1/19, 0, 0)", "equivalent_wavevectors": 6, "frequency_cm-1": 42, "speed_km_per_s": 7.1, "lifetime_ps": 21, "percent_of_heat": 4.7}, {"branch": 2, "at": "q = (1/19, 0, 0)", "equivalent_wavevectors": 6, "frequency_cm-1": 25, "speed_km_per_s": 4.2, "lifetime_ps": 44, "percent_of_heat": 3.4}, {"branch": 3, "at": "q = (1/19, 1/19, 0)", "equivalent_wavevectors": 6, "frequency_cm-1": 71, "speed_km_per_s": 6.6, "lifetime_ps": 8.9, "percent_of_heat": 1.3}, {"branch": 3, "at": "q = (2/19, 1/19, 0)", "equivalent_wavevectors": 12, "frequency_cm-1": 105, "speed_km_per_s": 6.1, "lifetime_ps": 5.6, "percent_of_heat": 1.1}, {"branch": 3, "at": "q = (2/19, 0, 0)", "equivalent_wavevectors": 6, "frequency_cm-1": 82, "speed_km_per_s": 6.6, "lifetime_ps": 7.8, "percent_of_heat": 1.0}, {"branch": 2, "at": "q = (2/19, 1/19, 0)", "equivalent_wavevectors": 12, "frequency_cm-1": 67, "speed_km_per_s": 4.4, "lifetime_ps": 8.9, "percent_of_heat": 0.9}, {"branch": 2, "at": "q = (1/19, 1/19, 0)", "equivalent_wavevectors": 6, "frequency_cm-1": 44, "speed_km_per_s": 4.4, "lifetime_ps": 13, "percent_of_heat": 0.9}, {"branch": 2, "at": "q = (0, 1/19, 1/11)", "equivalent_wavevectors": 6, "frequency_cm-1": 31, "speed_km_per_s": 4.1, "lifetime_ps": 14, "percent_of_heat": 0.8}], "heat_capacity_weighted_anharmonic_linewidth_percent_of_frequency": 5.9, "that_linewidth_without_four_phonon_scattering_percent": 2.4, "cubic_forces_at_classical_thermal_displacements_percent_of_harmonic": 23, "four_phonon_percent_of_heat_carrying_phonons_scattering": 24, "tunnelling_percent_of_conductivity": 7}, "structure": {"cell": {"a": 3.479, "c": 6.01}, "sites": [["Li", "1a", 0, 0, 0], ["Cr", "1b", 0, 0, 0.5], ["S", "2d", "1/3", "2/3", 0.2762]], "relaxed_in": "r²SCAN", "starting_structure": "a measured one from the Crystallography Open Database"}, "ground_state": {"method": "r²SCAN", "program": "dft", "energy_above_hull_meV_per_atom": 0, "magnetic_order": "antiferromagnetic"}, "notes_on_the_results": {"notes": ["The forces are those of the antiferromagnetic state that was calculated, at 0 K. Its spins then have less symmetry than the crystal, so the fit averages the force constants over their domains, and misses the harmonic forces by 5.8%. Heat that the spins carry is left out, and so is their scattering of phonons. That scattering would lower the lattice's part, above all where the spins are disordered. In our test at 300 K, MnF₂, MnO and MnTe, and NiO and Fe₂O₃ with a U, came out at 0.7 to 1.4 times their measured conductivities, but Cr₂O₃ at 3.4 times.", "The conductivity would be 45% higher without four-phonon scattering, and 1% higher in the relaxation-time approximation.", "Our own correction for the longest sound waves, which phono3py's mesh samples poorly, gives 6% of the conductivity.", "The grains' walls are taken to scatter every phonon. The conductivity in grains includes 0.30 W/(m K) of tunnelling, which was calculated again with the walls' scattering added to the modes' widths. The values by axis within one grain include tunnelling.", "Tunnelling isn't calculated again for the mean values without four-phonon scattering and with one isotope of each element, but is held at 0.29 W/(m K).", "By the fitted force constants, the lowest optical mode at Γ is 191 cm⁻¹, moving the atoms mostly perpendicular to c, with 89% of its kinetic energy on Li and 11% on Cr; and the lowest mode of the waves that double the cell, at A, is 61 cm⁻¹, moving the atoms mostly perpendicular to c, with 50% of its kinetic energy on Cr and 50% on S. A mode can be low because its atoms are heavy, so these shares needn't show which atom is held most loosely.", "At 600 K its phonons are strongly damped. Heat then also shifts their frequencies, which is left out, and can change the value by a third or more.", "A separate calculation of its harmonic spectrum, by frozen waves, found no imaginary mode at its own wavevectors.", "The remaining notes are on the crystal's structure and ground state.", "In its magnetic order, a distortion strains the crystal by up to 0.5% and shifts atoms by up to 0.03 Å, which is averaged out in the structure that is given.", "Without a U, the gap in r²SCAN of a compound with moments on an open d shell can be several times too narrow."]}, "run_times": {"this_property": ["Drawing of randomly displaced supercells: 1 s on 4 vCPUs (Intel Xeon).", "r²SCAN single point, 44 runs (spin-polarised): from 12 s (64 atoms, 5 k-points) to 65 s (80 atoms, 18 k-points) on 16 vCPUs, summing to 20 min.", "PBEsol+U single point (16 atoms, 48 k-points, spin-polarised): 12 s on 4 vCPUs (AMD EPYC).", "PBEsol+U single point (16 atoms, 180 k-points, spin-polarised): 11 s on 16 vCPUs (AMD EPYC).", "PBEsol+U relaxation (16 atoms, 48 k-points, spin-polarised, 6 steps): 11 s on 16 vCPUs (AMD EPYC).", "PBEsol+U single point with band energies, 3 runs (16 atoms, 180 k-points, spin-polarised): from 11 s (bands at 9 k-points) to 16 s (bands at 99 k-points) on 16 vCPUs (AMD EPYC), summing to 41 s.", "PBEsol+U DFPT permittivity and Born charges with their ground state (16 atoms, 72 k-points, 320-point k-mesh for the field's response in a reduced basis, 384-point k-mesh for the sum of the electric susceptibility, spin-polarised): 6.4 min on 16 vCPUs (AMD EPYC).", "phono3py and FourPhonon, phonon Boltzmann transport with three-phonon scattering and randomly sampled four-phonon processes, after a fit of force constants to given forces (4 atoms, 3,971 three-phonon q-points): 4.4 min on 16 vCPUs (Intel Xeon).", "Together these used 8.6 vCPU-hours."]}}